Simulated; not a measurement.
{"formula": "HoFe5P3", "space_group": "Pnma", "property": "electric field gradients and quadrupole couplings", "method": {"name": "r²SCAN", "program": "our DFT code", "known_error": "In our tests on 74 crystals, none a known magnet or with a U, 83 quadrupole couplings lay typically 10% from the measured ones, but small ones can be far off, and in four salts with nearly degenerate d orbitals Fe's Mössbauer splittings were mostly 1.6 to 3 times too large."}, "notes": ["The gradients are for atoms at rest. Vzz is the tensor's principal value of largest size. A site's number counts its element's sites in the structure's order.", "The gradients are those of the magnetic state, whose order, uneven filling of the orbitals or slight distortion can give a site a gradient or an asymmetry that the structure's symmetry forbids. Where it makes a site's atoms differ, the largest is given.", "In our tests on five metals of lanthanides with 4f in the core, each relaxed in both codes, our DFT code's and VASP's gradients at atoms other than the lanthanide and Pt differed by up to a quarter, and small ones and their asymmetries by more.", "The remaining notes are on the crystal's structure and ground state.", "Ho is calculated as trivalent, with its 4f electrons held in the core, so their moment and levels are left out. Its PAW file is pslibrary's, regenerated with an added f projector that was set by agreement with VASP.", "r²SCAN puts the magnetic metals Cr, Fe and Co too low in energy beside many of their compounds, so one that has been made can seem unstable, most of all where that element is among its competing phases.", "r²SCAN can give a metal moments that are too large, or that the real one lacks, and can choose the wrong order."], "caution": "Some of these results are doubtful; see the notes after them.", "values": {"sites": {"Ho": {"Vzz_1e21_V_per_m2": null}, "Fe1": {"Vzz_1e21_V_per_m2": -1.14, "asymmetry": 0.4, "Vzz_axis": "at 29° to its shortest bond (to P)"}, "Fe2": {"Vzz_1e21_V_per_m2": -1.09, "asymmetry": 0.63, "Vzz_axis": "at 56° to its shortest bond (to P)"}, "Fe3": {"Vzz_1e21_V_per_m2": -1.46, "asymmetry": 0.25, "Vzz_axis": "at 62° to its shortest bond (to P)"}, "Fe4": {"Vzz_1e21_V_per_m2": -5.99, "asymmetry": 0.11, "Vzz_axis": "towards a neighbouring P"}, "Fe5": {"Vzz_1e21_V_per_m2": 1.77, "asymmetry": 0.38, "Vzz_axis": "along b"}, "P1": {"Vzz_1e21_V_per_m2": -1.65, "asymmetry": 0.59}, "P2": {"Vzz_1e21_V_per_m2": -1.93, "asymmetry": 0.74}, "P3": {"Vzz_1e21_V_per_m2": 1.02, "asymmetry": 0.08}}}, "structure": {"cell": {"a": 12.261, "b": 3.613, "c": 10.719}, "sites": [["Ho", "4c", 0.2079, 0.25, 0.0869], ["Fe", "4c", 0.1832, 0.25, 0.7893], ["Fe", "4c", 0.19, 0.25, 0.3801], ["Fe", "4c", 0.435, 0.25, 0.9633], ["Fe", "4c", 0.4764, 0.25, 0.2203], ["Fe", "4c", 0.4962, 0.25, 0.5892], ["P", "4c", 0.1161, 0.25, 0.5878], ["P", "4c", 0.3784, 0.25, 0.7619], ["P", "4c", 0.3795, 0.25, 0.4121]], "relaxed_in": "r²SCAN", "starting_structure": "a calculated one from the Materials Project"}, "ground_state": {"method": "r²SCAN", "program": "our DFT code", "energy_above_hull_meV_per_atom": 11, "magnetic_order_without_4f_moments": "antiferromagnetic"}, "notes_on_the_results": {"notes": ["In 10²¹ V/m², Vzz comes out as −2.9 (asymmetry 0.64) at Ho. That isn't given as a value, since the 4f electrons are frozen as a round shell, which leaves out their own gradient.", "By Löwdin's projections, Fe3's d orbitals hold 6.91 electrons, and dxy + dx²−y² − (dxz + dyz)/2 − dz² is −0.10, with z along the axis of Vzz; Fe4's d orbitals hold 6.70 electrons, and dxy + dx²−y² − (dxz + dyz)/2 − dz² is −0.19, with z along the axis of Vzz; Fe5's d orbitals hold 6.83 electrons, and dxy + dx²−y² − (dxz + dyz)/2 − dz² is +0.05, with z along the axis of Vzz. These counts move charge from anions to cations, so they compare only between sites with like neighbours, and to about 0.03 electron. A positive imbalance makes Vzz more positive, but uneven p orbitals, which aren't counted, often outweigh it.", "At P1, P2 and P3, a coarser mesh of k-points may change the gradient by up to a quarter, or by 0.04 × 10²¹ V/m² where it is small."]}, "run_times": {"this_property": ["Our DFT code, r²SCAN single point with electric field gradients, 2 runs (36 atoms, spin-polarised): 81 s (108 k-points) and 3.9 min (240 k-points) on 16 vCPUs (AMD EPYC).", "Our DFT code, r²SCAN single point (36 atoms, 180 k-points, spin-polarised): 3.3 min on 16 vCPUs (AMD EPYC).", "Together these used 2.3 vCPU-hours."]}}